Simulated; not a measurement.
{"formula": "CaMg2Ni9", "space_group": "R-3m", "property": "surface energy and work function", "of": {"face": "(1 0 -1 1)", "terminations": ["Ca, with Ni at 0.34 Å beneath it as cut", "Ni, with Mg at 0.25 Å beneath it as cut"]}, "method": {"name": "r²SCAN on a slab", "program": "dft", "known_error": "In our r²SCAN tests on four faces of Fe and Ni, work functions were 0.25 to 1.0 eV too low, and Fe's mean surface energy matched measurement; other magnets' are untested."}, "notes": ["The slab was started in the crystal's magnetic order, and no other was tried at the face.", "The surface stress is rough: in our test on one face of a metal, it went from 0.8 to 1.9 N/m with the mesh and the thickness.", "The moments are sizes, for each element's outermost atoms, however deep those lie. Each is within a sphere whose radius is about 0.4 of its atom's shortest bond, so a change in that bond at the face changes the value by that alone.", "The cut breaks 23.6 Ca–Ni (2.78 to 3.11 Å), 21.0 Mg–Ni (2.78 to 2.84 Å), 18.4 Ni–Ni (2.39 to 2.78 Å), 5.2 Mg–Mg (2.99 Å) and 2.6 Ca–Mg (3.35 Å) bonds per nm², for the two new faces together.", "The slab's two sides differ, so its energy and stress are their means, and any pair of numbers is in the order of the terminations.", "The slab is bare and stoichiometric. A learned potential (PET-OMat) chose its cut and starting positions, from which r²SCAN relaxed it, with its middle held. A reconstruction may have been missed, and no other thickness was tried.", "The remaining notes are on the crystal's structure and ground state.", "r²SCAN can give a metal moments that are too large, or that the real one lacks, and can choose the wrong order."], "values": {"mean_surface_energy_J_per_m2": 1.76, "work_function_eV": [2.88, 3.94], "mean_tensile_surface_stress_averaged_over_directions_N_per_m": 1.5, "outer_atoms_move_out_from_slab_middle_A": [{"Ca": 0.03}, {"Ni": -0.12}], "moment_within_spheres_of_topmost_atoms_μB": [{"Ni": 0.53}, {"Ni": 0.73}], "their_moment_within_spheres_in_the_crystal_μB": [{"Ni": 0.5}, {"Ni": 0.5}]}, "structure": {"cell": {"a": 4.821, "c": 23.338}, "sites": [["Ca", "3a", 0, 0, 0], ["Mg", "6c", 0, 0, 0.1434], ["Ni", "3b", 0, 0, 0.5], ["Ni", "6c", 0, 0, 0.3336], ["Ni", "18h", 0.1654, 0.8346, 0.2491]], "relaxed_in": "r²SCAN", "starting_structure": "a calculated one from the Materials Project", "slab": {"atoms": 36, "thickness_A": 12.3, "surface_cell": {"a": 4.82, "b": 8.26, "gamma": 107.0}}}, "ground_state": {"method": "r²SCAN", "program": "dft", "energy_above_hull_meV_per_atom": 0, "magnetic_order": "ferromagnetic"}, "notes_on_the_results": {"notes": ["Another cut of this face gives 1.75 J/m²."]}, "run_times": {"this_property": ["The learned potential PET-OMat, first guess at the structure, which DFT may not use (12 atoms): 10 s on 4 vCPUs (AMD EPYC).", "The learned potential PET-OMat, screening and relaxations of candidate slabs, 3 runs (at most 96 atoms): from 68 s (1 face) to 2.6 min (12 faces) on 16 vCPUs, summing to 5.3 min.", "r²SCAN relaxation in a fixed cell, 5 runs (spin-polarised, cell with vacuum): from 48 s (24 atoms, 64 k-points, 4 steps) to 5.0 min (72 atoms, 24 k-points, 4 steps) on 16 vCPUs (AMD EPYC), summing to 14 min.", "r²SCAN single point, 10 runs (spin-polarised): from 52 s (24 atoms, 144 k-points, cell with vacuum) to 8.5 min (72 atoms, 48 k-points, cell with vacuum) on 16 vCPUs (AMD EPYC), summing to 33 min.", "Together these used 14 vCPU-hours.", "These runs were for 5 cuts of its faces together."]}}